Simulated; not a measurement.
{"formula": "Mo4Rh2Ir3", "space_group": "C2/m", "property": "electric field gradients and quadrupole couplings", "method": {"name": "r²SCAN", "program": "dft", "known_error": "These runs use's own PAW data, which differ from the ground state's."}, "notes": ["The gradients are for atoms at rest. Vzz is the tensor's principal value of largest size. A coupling is the size of eQVzz/h, for the isotope's tabulated quadrupole moment Q (Stone, IAEA, INDC(NDS)-0833, 2021). A site's number counts its element's sites in the structure's order.", "Spin–orbit coupling is left out, which can move the gradients at and beside Ir. In our tests it moved some heavy elements' by next to nothing, and Bi's in Bi₂Se₃ by over half."], "caution": "Some of these results are doubtful; see the notes after them.", "structure": {"cell": {"a": 8.727, "b": 3.88, "c": 8.204, "beta": 108.69}, "sites": [["Mo", "4i", 0.0098, 0, 0.336], ["Mo", "4i", 0.3308, 0, 0.107], ["Rh", "4i", 0.3347, 0, 0.78], ["Ir", "2a", 0, 0, 0], ["Ir", "4i", 0.3341, 0, 0.4416]], "relaxed_in": "r²SCAN", "starting_structure": "a calculated one from the Alexandria database"}, "values": {"sites": {"Mo1": {"Vzz_1e21_V_per_m2": 0.95, "asymmetry": 0.26, "isotope": "95Mo", "quadrupole_coupling_size_MHz": 0.508, "highest_NQR_line_MHz": 0.15}, "Mo2": {"Vzz_1e21_V_per_m2": -2.33, "asymmetry": 0.12, "isotope": "95Mo", "quadrupole_coupling_size_MHz": 1.24, "highest_NQR_line_MHz": 0.37}, "Rh": {"Vzz_1e21_V_per_m2": 2.16, "asymmetry": 0.38}, "Ir1": {"Vzz_1e21_V_per_m2": -3.35, "asymmetry": 0.34, "Vzz_axis": "towards a neighbouring Mo", "isotope": "191Ir", "quadrupole_coupling_size_MHz": 66.0, "highest_NQR_line_MHz": 33.6}, "Ir2": {"Vzz_1e21_V_per_m2": -3.1, "asymmetry": 0.21, "Vzz_axis": "at 15° to its shortest bond (to Mo)", "isotope": "191Ir", "quadrupole_coupling_size_MHz": 61.2, "highest_NQR_line_MHz": 30.8}}}, "ground_state": {"method": "r²SCAN", "program": "dft", "energy_above_hull_meV_per_atom": 85, "magnetic_order": "none"}, "notes_on_the_results": {"notes": ["By Löwdin's projections in the DFT code, Ir1's d orbitals hold 7.83 electrons, and dxy + dx²−y² − (dxz + dyz)/2 − dz² is 0.00, with z along the axis of Vzz; Ir2's d orbitals hold 7.85 electrons, and dxy + dx²−y² − (dxz + dyz)/2 − dz² is −0.01, with z along the axis of Vzz. These counts move charge from anions to cations, so they compare only between sites with like neighbours, and to about 0.03 electron. A positive imbalance makes Vzz more positive, but uneven p orbitals, which aren't counted, often outweigh it.", "The gradient at Ir1 and Ir2 is less sure than the known error says.", "At Mo1, Mo2 and Rh, a coarser mesh of k-points may change the gradient by up to a quarter, or by 0.04 × 10²¹ V/m² where it is small."]}, "run_times": {"this_property": ["r²SCAN single point with electric field gradients (9 atoms, 3,267 k-points): 76 s on 16 vCPUs (Intel Xeon).", "r²SCAN single point with electric field gradients on a coarser k-mesh as a check (9 atoms, 1,512 k-points): 99 s on 4 vCPUs (Intel Xeon).", "r²SCAN single point (9 atoms, 675 k-points): 13 s on 16 vCPUs (AMD EPYC).", "Together these used 30 vCPU-minutes."]}}